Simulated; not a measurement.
{"formula": "AlS", "space_group": "C2/m", "property": "effective masses", "method": {"name": "r²SCAN+rVV10 without spin–orbit coupling or phonons, as the bare bands' conductivity masses, averaged over each edge's carriers at 300 K", "program": "The DFT code and BoltzTraP2 26.3.1", "known_error": "In our tests against HSE06 with spin–orbit coupling, r²SCAN's mean masses were 8% off for the electrons of 12 semiconductors and 13% off for the holes of nine, which were mostly too light."}, "notes": ["A carrier's mass is the harmonic mean over directions.", "The distance to the next band is the least at one k-point, among the states within 0.1 eV of the edge.", "Values are capped at 50 mₑ. A heavier mass is only rough, and the interpolation's noise can make it far too light.", "Coordinates of k are in the reciprocal axes of the conventional cell.", "The remaining notes are on the crystal's structure and ground state.", "The gap in r²SCAN+rVV10 is typically 20 to 30% too narrow, by our tests."], "caution": "The crystal's structure or ground state is in some doubt; see the notes after the results.", "values": {"electron_mass_mₑ": 1.1, "electron_masses_by_direction_mₑ": {"along b": 0.75, "at 5° from the normal to the ab plane": 1.1, "at 5° from a": 2.1}, "electron_mass_within_layers_mₑ": 0.92, "electron_density_of_states_mass_mₑ": 2.1, "effective_density_of_conduction_states_at_300_K_per_cm3": 7.4e+19, "conduction_bottom_at": "near k = (0.02, 0.43, 0.48)", "distance_to_the_next_conduction_band_eV": 0.21, "hole_mass_mₑ": 1.3, "hole_masses_by_direction_mₑ": {"along a": 0.58, "along b": 1.6, "normal to the ab plane": "over 50"}, "hole_mass_within_layers_mₑ": 1.9, "hole_density_of_states_mass_mₑ": 2.8, "effective_density_of_valence_states_at_300_K_per_cm3": 1.1e+20, "valence_top_at": "near k = (0.97, 0, −0.31)", "distance_to_the_next_valence_band_eV": 0.96}, "structure": {"cell": {"a": 16.025, "b": 3.6, "c": 9.555, "beta": 106.66}, "sites": [["Al", "4i", 0.0748, 0, 0.0961], ["Al", "4i", 0.2365, 0, 0.7065], ["Al", "4i", 0.3471, 0, 0.5618], ["S", "4i", 0.064, 0, 0.3333], ["S", "4i", 0.3555, 0, 0.3229], ["S", "4i", 0.3383, 0, 0.9316]], "relaxed_in": "r²SCAN+rVV10", "starting_structure": "a calculated one from the Alexandria database"}, "ground_state": {"method": "r²SCAN+rVV10", "program": "dft", "energy_above_hull_meV_per_atom": 81, "magnetic_order": "none"}, "notes_on_the_results": {"notes": ["Holes, whose edge lies at a point near k = (0.97, 0, −0.31): 0.58 mₑ along a, 1.60 along b and 79 normal to the ab plane, with a harmonic mean of 1.26. Within the layers the mass runs from 1.60 mₑ along b to 2.25 at 25° from [101], with a harmonic mean of 1.87. Their density-of-states mass, with all bands and valleys, is 2.76 mₑ. At the edge's own wavevector, the next band lies 1.04 eV lower. Among the states within 0.1 eV of the edge, that vertical distance falls to about 0.96 eV.", "The remaining notes are on the crystal's structure and ground state.", "Another structure of this formula, one built by analogy with a form of GaS, in space group P6_3/mmc, lies 41 meV per atom below the crystal."]}, "run_times": {"this_property": ["r²SCAN+rVV10 single point with band energies, 5 runs (12 atoms, 60 k-points): from 5 s (bands at 69 k-points) to 10 s (bands at 277 k-points) on 16 vCPUs (AMD EPYC), summing to 39 s.", "r²SCAN+rVV10 single point with band energies (12 atoms, 60 k-points, bands at 2 k-points): 7 s on 4 vCPUs (AMD EPYC).", "BoltzTraP2, band interpolation and Boltzmann transport (12 atoms, 3 bands, 568 irreducible k-points): 5 s on 4 vCPUs (AMD EPYC).", "Together these used 11 vCPU-minutes."]}}